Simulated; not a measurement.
{"subject": "A step of wet etching: the Si–Si bond of SiH₃–SiH₃, attacked in water by H₃O⁺ (hydrolysis), with 3 further water molecules", "context": "The cluster is a free molecule that stands for one site of silicon, with no lattice to hold it. The etchant is met in acid baths. Clusters and etchants are crossed systematically, so this needn't be a workable etch, and one step's rate isn't a film's etch rate.", "cluster_smiles": "[SiH3:1][SiH3:2]", "etchant_smiles": "[OH3+:3]", "numbered_atoms": "1 is the centre, 2 leaves it, and 3 or an atom like it attacks. Protons on N, O, S and halogens are free to move, so the names are of the starting forms.", "total_charge": 1, "method": {"search": "A learned potential (OrbMol-v2), with a correction for the solvent that we fitted to DFT, searched at random for the complexes, intermediates and saddles, with protons passing directly or by way of the other molecules. It kept only paths on which the named etchant breaks the named bond, though a water may bind the centre too, and which leave the cluster's other bonds whole. So an attack by another of the molecules, on another bond or on a capping group may be faster. Most of that search ran on a quicker network that we taught to copy the potential, which then refined the lowest. All structures are closed shells, so no path by way of radicals, or of the solid's own electrons and holes, was searched.", "structures_and_vibrations": "B3LYP-D4 in PySCF, in a C-PCM continuum of water with SMD's radii (but at least 2 Å for metals), then converged the lowest candidates, followed each saddle downhill to both its ends by relaxations in short steps, and gave the vibrations, by differences of its forces. Its basis is def2-SVP on H to F, and def2-TZVP on heavier atoms without the main groups' f functions, with diffuse functions on N, chalcogens and halogens. Every structure, vibration and energy here is from DFT or beyond. ", "energies": "Final energies are single points by PySCF, in the def2-TZVPD basis with density fitting, in SMD's continuum of water at 25 °C, with SMD18's radii for Br and I and at least 2 Å for each metal. Elements past Kr have def2's scalar-relativistic core potentials, and there is no other relativity, no spin–orbit coupling and no counterpoise correction. The second continuum is C-PCM, with 1.2 times the van der Waals radii (1.32 Å for H, and at least 2.4 Å for metals) and no surface tensions. The values in a vacuum are on the same structures. There most ions with two or more negative charges don't bind their last electrons, which only the basis holds in. CCSD(T) is a composite estimate of its basis limit in a vacuum, with ωB97M-V's solvation energy added: Hartree–Fock in quadruple zeta, MP2's correlation extrapolated from triple and quadruple zeta (both by PySCF), and Psi4's DLPNO-CCSD(T) less its local MP2 in triple zeta, with its normal cut-offs, but for a tight one on pairs and looser ones on triples. The bases are jun-cc-pV(n+d)Z for H, B to F and Al to Cl, cc-pwCVnZ for the d block, and aug-cc-pwCVnZ less its highest diffuse shell for the heavier p block, with core potentials from Cu on. The d block's outer cores and the heavier p block's d shells are correlated, and other cores are frozen. On 14 small reactions of ours, the local approximation was 0.014 eV (0.6% of their mean size) from canonical CCSD(T) on average, and at most 0.04 eV (3%), and bound every complex a little too weakly.", "charges_and_bond_orders": "Charges, Wiberg's bond orders (both in intrinsic atomic orbitals) and frontier levels are ωB97M-V's in SMD. Atoms are numbered by their lines in that point's own structure, and angles are in degrees.", "free_energies": "A free energy adds to each method's energy the zero-point and thermal terms of a rigid rotor and harmonic oscillator, with Grimme's free-rotor entropy for soft modes, at 1 mol/L. Each state is the lowest arrangement that was found for it, with no symmetry number or entropy of conformers, so values are for one bond. Changes of conformer and of hydrogen bonds, the moves of protons away from an intermediate's centre or within the reactants' and products' complexes, and a metal's uptake of water are all taken to be fast.", "barriers_and_rates": "The barrier is the largest rise in free energy along the path, from the separate reactants, their complex, or any intermediate that is reached before that rise's top. B3LYP-D4, with estimated thermal terms, judges which minima off the path are so reached. But where such a minimum seemed deep enough to raise the barrier, and its way in lay within about 30 kJ/mol of that top, ωB97M-V at 25 °C settles it for all methods. Every method's barrier is along the path that is lowest by ωB97M-V, which needn't be its own lowest. Rates are Eyring's, with no tunnelling or recrossing. The continuum is that of pure water at 25 °C at every temperature, which is a rough stand-in for a hot or concentrated bath, and its own entropy is counted in the energy. Bringing molecules together costs a gas's entropy here, so a barrier from the separate reactants probably grows too fast with temperature, by roughly 15 kJ/mol in 100 K, and these rates give no reliable activation energy."}, "known_errors": "These calculations missed their check against measurements, in every method. On 31 measured rates of molecules in water, ωB97M-V's barriers are 13 kJ/mol (17%) off on average, which is over a hundredfold in rate. It orders 49 of 53 clearly different pairs of molecules' rates rightly, but its differences are about as far off as the measured ones are large. Against 19 etch rates of Si, Ge and their compounds, each taken as one site's barrier, it's 27 kJ/mol (30%) off, and orders only 16 of 21 clear pairs rightly, so it doesn't predict selectivities. Its 22 activation energies are 30 kJ/mol (51%) too low on average. No molecule tested an oxidation, fluoride's attack on Si, or any bond of Si or Ge but Si–O, and nothing tested HfO₂, ZrO₂, a low-k film or any III–V compound but AlN. For Si–Si and Si–H bonds, ωB97M-V's barriers are 4 kJ/mol (5%) off on average against five etch rates of silicon, in baths with no oxidant. H₃O⁺ has to stay beside the bond, and one of its own few waters attacks, so its barrier is probably higher than in a bath. Water's own path also runs in such a bath, so a barrier above water's doesn't mean that this etchant slows the step. In our own tests, three new searches in place of the one, with an earlier and less thorough way of following them up, moved 102 barriers by 4 kJ/mol (6%) on average, 13 of them by over 10, and by at most 26. Converging and vibrating the structures again in a triple-zeta basis on every atom moved 21 smaller cases' barriers by 1.2 kJ/mol (1.4%) on average, and by at most 4. The forces leave out the grid's response. Adding it, on a finer grid, moved 34 structures' free energies by 0.3 kJ/mol on average (0.4% of a typical barrier), and by at most 3.", "separate_reactants": {"about": "The zero of every level is the cluster alone at 1 mol/L, and the etchant together with its waters at 1 mol/L, each in the continuum.", "cluster": {"centre": "Si1", "centre's_charge": 0.39, "centre's_neighbours": [{"atoms": "Si1–Si2", "group": "SiH₃, which leaves", "length_ang": 2.348, "bond_order": 1.01, "charge": 0.39}, {"atoms": "Si1–H3", "group": "H", "length_ang": 1.487, "bond_order": 0.96, "charge": -0.13, "angle_from_the_leaving_atom": 110}, {"atoms": "Si1–H4", "group": "H", "length_ang": 1.487, "bond_order": 0.96, "charge": -0.13, "angle_from_the_leaving_atom": 110}, {"atoms": "Si1–H5", "group": "H", "length_ang": 1.487, "bond_order": 0.96, "charge": -0.13, "angle_from_the_leaving_atom": 110}], "highest_filled_eV": -10.248, "lowest_empty_eV": 1.155}, "etchant_with_its_waters": {"molecules": "H₃O⁺ + 3 H₂O", "highest_filled_eV": -12.24, "imaginary_modes_counted_as_real_per_cm": ["30i"]}}, "mechanism": "direct: no adduct of the new group was found to lie on the path", "lowest_path_found": [{"point": "the reactants' complex", "molecules": "Si₂H₆ + H₃O⁺ + 3 H₂O", "free_energy_at_25_C_kJ_per_mol": {"ωB97M-V": 33.0, "PBE0-D3(BJ)": 30.5, "r²SCAN-D4": 33.0, "LC-ωPBE-D3(BJ)": 31.1, "CCSD(T)": 34.9, "ωB97M-V in C-PCM": 40.7}, "energy_without_thermal_terms_by_ωB97M-V_kJ_per_mol": -16.1, "centre": "Si1", "centre's_charge": 0.38, "centre's_neighbours": [{"atoms": "Si1–Si2", "group": "SiH₃, which leaves", "length_ang": 2.348, "bond_order": 1.01, "charge": 0.39}, {"atoms": "Si1–H7", "group": "H", "length_ang": 1.486, "bond_order": 0.96, "charge": -0.13, "angle_from_the_leaving_atom": 111}, {"atoms": "Si1–H8", "group": "H", "length_ang": 1.487, "bond_order": 0.97, "charge": -0.12, "angle_from_the_leaving_atom": 110}, {"atoms": "Si1–H9", "group": "H", "length_ang": 1.487, "bond_order": 0.96, "charge": -0.13, "angle_from_the_leaving_atom": 110}]}, {"point": "saddle 1", "what": "Between the two ends of its descents, Si1–O6 forms, Si1–Si2 breaks, H16 moves from O4 to Si2 and H21 moves from O6 to O3.", "unstable_mode_per_cm": "889i", "that_mode_mostly_changes": ["O4–H16", "Si2–H16"], "free_energy_at_25_C_kJ_per_mol": {"ωB97M-V": 172.5, "PBE0-D3(BJ)": 167.6, "r²SCAN-D4": 160.6, "LC-ωPBE-D3(BJ)": 180.9, "CCSD(T)": 184.8, "ωB97M-V in C-PCM": 177.3}, "energy_without_thermal_terms_by_ωB97M-V_kJ_per_mol": 122.6, "centre": "Si1", "centre's_charge": 0.83, "centre's_neighbours": [{"atoms": "Si1–Si2", "group": "SiH₃, which leaves", "length_ang": 2.916, "bond_order": 0.35, "charge": 0.07}, {"atoms": "Si1–O6", "group": "OH₂", "length_ang": 1.836, "bond_order": 0.46, "charge": -0.71, "hydrogen_bonds_accepted": 0, "angle_from_the_leaving_atom": 170}, {"atoms": "Si1–H7", "group": "H", "length_ang": 1.468, "bond_order": 0.93, "charge": -0.14, "angle_from_the_leaving_atom": 90}, {"atoms": "Si1–H8", "group": "H", "length_ang": 1.472, "bond_order": 0.92, "charge": -0.13, "angle_from_the_leaving_atom": 72}, {"atoms": "Si1–H9", "group": "H", "length_ang": 1.471, "bond_order": 0.93, "charge": -0.15, "angle_from_the_leaving_atom": 88}], "other_changing_bonds": [{"atoms": "Si2–H16", "length_ang": 1.968, "bond_order": 0.37}, {"atoms": "O3–H21", "length_ang": 1.442, "bond_order": 0.24}, {"atoms": "O4–H16", "length_ang": 1.168, "bond_order": 0.47}, {"atoms": "O6–H21", "length_ang": 1.061, "bond_order": 0.59}]}, {"point": "the products' complex", "molecules": "SiH₄O + SiH₄ + H₃O⁺ + 2 H₂O", "energy_without_thermal_terms_by_ωB97M-V_kJ_per_mol": -79.4, "centre": "Si1", "centre's_charge": 1.03, "centre's_neighbours": [{"atoms": "Si1–Si2", "group": "SiH₄, which leaves", "length_ang": 4.182, "bond_order": 0, "charge": 0.57}, {"atoms": "Si1–O4", "group": "OH", "length_ang": 1.665, "bond_order": 0.72, "charge": -0.86, "hydrogen_bonds_accepted": 1}, {"atoms": "Si1–H7", "group": "H", "length_ang": 1.483, "bond_order": 0.91, "charge": -0.17}, {"atoms": "Si1–H8", "group": "H", "length_ang": 1.482, "bond_order": 0.92, "charge": -0.18}, {"atoms": "Si1–H9", "group": "H", "length_ang": 1.479, "bond_order": 0.94, "charge": -0.16}], "imaginary_modes_counted_as_real_per_cm": ["14i"]}], "barrier": {"range_over_the_methods_kJ_per_mol": 24.2, "that_range_as_percent_of_ωB97M-V's_barrier": 14, "by_ωB97M-V_it_runs": "from the separate reactants to saddle 1", "its_parts_by_ωB97M-V_kJ_per_mol": {"energy_in_a_vacuum": 157.1, "the_continuum": -34.5, "zero_point_energy": -1.2, "thermal_enthalpy": -4.2, "minus_T_times_entropy": 55.4}, "the_same_rise_by_the_structures'_B3LYP-D4_kJ_per_mol": 185.0}, "rates": [{"celsius": 25, "barrier_by_ωB97M-V_kJ_per_mol": 172.5, "log10_of_the_rate_per_second_with_1_mol_per_L_of_etchant": {"ωB97M-V": -17.4, "PBE0-D3(BJ)": -16.6, "r²SCAN-D4": -15.3, "LC-ωPBE-D3(BJ)": -18.9, "CCSD(T)": -19.6, "ωB97M-V in C-PCM": -18.3}, "log10_of_the_dilute_rate_constant_from_the_separate_reactants_by_ωB97M-V_L_per_mol_s": -17.4}, {"celsius": 80, "barrier_by_ωB97M-V_kJ_per_mol": 182.3, "log10_of_the_rate_per_second_with_1_mol_per_L_of_etchant": {"ωB97M-V": -14.1, "PBE0-D3(BJ)": -13.4, "r²SCAN-D4": -12.3, "LC-ωPBE-D3(BJ)": -15.3, "CCSD(T)": -15.9, "ωB97M-V in C-PCM": -14.8}}, {"celsius": 160, "barrier_by_ωB97M-V_kJ_per_mol": 196.3, "log10_of_the_rate_per_second_with_1_mol_per_L_of_etchant": {"ωB97M-V": -10.7, "PBE0-D3(BJ)": -10.1, "r²SCAN-D4": -9.3, "LC-ωPBE-D3(BJ)": -11.7, "CCSD(T)": -12.2, "ωB97M-V in C-PCM": -11.3}}], "net_reaction": {"about": "That bond's reaction with the neutral reagent, between separate molecules in the continuum with no explicit water, each at 1 mol/L but for water, which is pure. Against eight measured equilibria, ωB97M-V's net reactions are 28 kJ/mol (109%) too favourable for the four in which HF replaces a borate's OH, and 6 (47%) off on average for the rest.", "smiles": "O + [SiH3][SiH3] >> O[SiH3] + [SiH4]", "free_energy_at_25_C_kJ_per_mol": {"ωB97M-V": -83.8, "PBE0-D3(BJ)": -62.8, "r²SCAN-D4": -75.6, "LC-ωPBE-D3(BJ)": -70.0, "CCSD(T)": -78.4, "ωB97M-V in C-PCM": -87.9}, "energy_without_thermal_terms_by_ωB97M-V_kJ_per_mol": -70.2}, "starts_in_the_search": 9161, "series": ["Si–SiH₃, with H or SiH₃ on the centre, in which what changes is the number of SiH₃ groups on the centre", "Si–SiH₃, with H or OH on the centre, in which what changes is the number of OH groups on the centre", "Si–SiH₃, with H or F on the centre, in which what changes is the number of F groups on the centre", "MH₃–M′H₃, in which what changes is the elements M and M′", "Si–SiH₃, with H or NH₂ on the centre, in which what changes is the number of NH₂ groups on the centre", "SiH₃–SiH₃ with each etchant"], "structures_ang": {"the separate cluster": ["Si 0.959 0.636 -0.232", "Si -0.959 -0.636 0.233", "H 0.786 1.385 -1.506", "H 1.211 1.614 0.860", "H 2.148 -0.247 -0.360", "H -1.225 -1.594 -0.873", "H -0.777 -1.407 1.492", "H -2.143 0.249 0.387"], "the reactants' complex": ["Si -0.634 -1.680 0.994", "Si -2.584 -0.378 0.865", "O 2.967 -0.706 -0.689", "O -0.755 0.423 -2.295", "O 0.561 2.095 1.382", "O 1.283 1.228 -0.937", "H 0.015 -1.790 -0.338", "H -0.962 -3.049 1.473", "H 0.335 -1.067 1.943", "H -2.254 1.045 0.597", "H -3.329 -0.451 2.151", "H -3.470 -0.876 -0.219", "H 0.479 0.892 -1.471", "H 3.880 -0.389 -0.597", "H 2.805 -1.244 0.103", "H -0.725 0.739 -3.213", "H -0.787 -0.545 -2.363", "H 0.637 1.406 2.062", "H -0.379 2.341 1.383", "H 1.946 0.460 -0.815", "H 0.971 1.546 -0.016"], "saddle 1": ["Si -0.138 0.059 1.287", "Si 1.757 -2.157 1.334", "O -2.256 2.179 -0.628", "O 0.901 -1.297 -1.506", "O -0.301 0.931 -2.209", "O -1.395 1.366 1.571", "H -1.025 -0.715 0.410", "H 0.035 -0.350 2.691", "H 0.917 0.884 0.680", "H 2.653 -1.459 2.315", "H 2.692 -3.085 0.604", "H 0.927 -3.084 2.174", "H -3.143 1.836 -0.825", "H -1.652 1.757 -1.285", "H -0.629 0.794 -3.114", "H 1.090 -1.406 -0.359", "H 1.770 -1.312 -1.948", "H 0.450 -0.423 -1.766", "H 0.375 1.626 -2.295", "H -1.213 2.097 2.190", "H -1.813 1.760 0.679"], "the products' complex": ["Si -1.455 1.014 -2.108", "Si 1.871 -1.290 -1.049", "O -1.561 -1.315 1.080", "O -1.060 0.560 -0.555", "O -0.048 -0.345 2.797", "O 0.594 1.775 1.158", "H -2.329 2.211 -2.092", "H -0.227 1.314 -2.881", "H -2.174 -0.138 -2.692", "H 1.333 -1.820 0.227", "H 2.170 0.155 -0.903", "H 0.878 -1.489 -2.132", "H 3.120 -2.016 -1.391", "H -1.231 -2.172 0.754", "H -0.905 -0.980 1.856", "H -1.430 -0.624 0.328", "H -0.450 1.109 0.011", "H 0.293 0.443 2.306", "H 0.729 -0.894 2.990", "H 0.377 2.668 1.471", "H 1.506 1.832 0.826"]}, "run_times": ["search by a learned potential (OrbMol-v2) plus a model of solvation, 2 runs (13 to 21 atoms): 310 to 1,543 s each on 16 vCPUs (AMD EPYC).", "convergence of saddles, with the descents to their ends, by B3LYP-D4 in C-PCM water, in PySCF (21 atoms): 934 s on 4 vCPUs (Intel Xeon).", "relaxation of the lowest candidates by B3LYP-D4 in C-PCM water, in PySCF, 7 runs (3 to 21 atoms): 15 to 462 s each on 4 vCPUs (AMD EPYC, Intel Xeon).", "vibrations by B3LYP-D4 in C-PCM water, in PySCF, 3 runs (21 atoms): 248 to 274 s each on 16 vCPUs (AMD EPYC).", "search by a learned potential (OrbMol-v2) plus a model of solvation, 4 runs (3 to 8 atoms): 10 to 21 s each on 4 vCPUs (AMD EPYC).", "vibrations by B3LYP-D4 in C-PCM water, in PySCF, 5 runs (3 to 13 atoms): 7 to 149 s each on 4 vCPUs (AMD EPYC, Intel Xeon).", "def2-TZVPD single points in PySCF, in four functionals in SMD water, and in ωB97M-V also in C-PCM and a vacuum, 8 runs (3 to 21 atoms): 18 to 377 s each on 4 vCPUs (AMD EPYC, Intel Xeon)."]}